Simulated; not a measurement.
{"formula": "In0.75Dy0.25TaO4", "space_group": "P2/c", "property": "random alloy", "of": {"alloy": "In1-xDyxTaO4", "x": 0.25}, "method": {"name": "r²SCAN on a special quasirandom cell of 120 atoms, at 0 K and without the entropy of mixing; the gap is HSE06's without spin–orbit coupling, self-consistent on one k-point, plus what a dense mesh adds in the end members, and with degenerate band edges averaged", "program": "Our DFT code, and icet 4.0 for the arrangement"}, "notes": ["A point with no name holds a band edge of an end member, and in the alloy may lie on a valley's slope.", "Real 4f levels can lie within the gap, and absorb light below it.", "In our tests two codes' mixing energies differed by up to 1.3 meV per atom, which here would be 0.04 eV in the interaction parameter.", "Holding 4f in the core leaves false steps in volume: in our tests on insulators it was about 2% too large with Pr or Nd and 1 to 2% too small with Dy to Tm, against about 0.5% too large with La, Y or Lu. So the end members' difference in size, and the mixing energy that comes from it, can be far off where that difference is small.", "The distances are means over each shared site's 6 nearest atoms.", "Dy is calculated as trivalent, with its 4f electrons held in the core, so their moment and levels are left out. Its PAW file is pslibrary's, regenerated with an added f projector that was set by agreement with VASP.", "Holding 4f in the core leaves false steps in formation energy from one lanthanide to the next. In our tests against measurement, and relative to La₂O₃, the sesquioxides in plain r²SCAN are bound too weakly by 0.4 eV for each Pr, 0.25 for Nd and 0.1 for Sm, and too strongly by up to 0.1 for Tb to Er and 0.2 for Tm. Gd's and Lu's, with 4f in the valence, are 0.15 and 0.2 too weak on that scale. The steps are smaller in alloys. A frozen 4f shell overstates the lanthanides' contraction. In our r²SCAN tests against measured cells, insulators' volumes were typically 2% too large with Pr or Nd and 1 to 2% too small with Dy to Tm, against 0.5% too large with Y, La or Lu.", "Coordinates of k are in the reciprocal axes of the conventional cell."], "caution": "Some of these results are doubtful; see the notes after them.", "structure": {"cell": {"a": 4.917, "b": 5.773, "c": 5.184, "beta": 92.2}, "sites": [[{"In": 0.75, "Dy": 0.25}, "2e", 0, 0.1869, 0.25], ["Ta", "2f", 0.5, 0.6765, 0.25], ["O", "4g", 0.2414, 0.117, 0.6012], ["O", "4g", 0.2863, 0.401, 0.0557]], "relaxed_in": "r²SCAN", "starting_structure": "one between the relaxed InTaO4 and DyTaO4, both begun in the structure of InTaO4, which is a measured one from the Crystallography Open Database"}, "values": {"band_gap_eV": 5.35, "band_gap_with_spin_orbit_eV": null, "gap_type": "indirect", "valence_top_at": "near k = (0.33, 0, −0.26)", "conduction_bottom_at": "near k = (0.13, 0, 0.45)", "least_direct_gap_eV": 5.61, "gaps_to_the_conduction_edge_at_other_points_eV": {"zone-boundary point k = (0, 0.5, 0)": 5.57, "near k = (0.27, 0.5, −0.36)": 5.67, "Γ": 5.69}, "bowing_at_this_x_eV": null, "end_members_gaps_in_this_structure_eV": {"InTaO4": 5.32}, "mixing_energy_meV_per_atom": 11.4, "interaction_parameter_eV_per_shared_site": 0.366, "formation_energy_eV_per_atom": -2.859, "density_g_per_cm3": 8.4, "volume_Å3_per_atom": 12.25, "volume_above_vegards_law_percent": 1.0, "mean_nearest_neighbour_distances_Å": {"In–O": 2.18, "Dy–O": 2.26}}, "ground_state": {"method": "r²SCAN", "program": "our DFT code", "energy_above_hull_meV_per_atom": 11}, "notes_on_the_results": {"notes": ["Those differ slightly, which adds to the error of any difference between the runs, and can by itself fail a check.", "The gap with spin–orbit coupling isn't given, since our DFT code can't add it with the PAW data that hold the 4f electrons of Dy in the core.", "The bowing has no value, since the end members' structures differ too much. Taken as they stand, the gaps would give 1.50 eV.", "That figure is of the gap from near k = (0.33, 0, −0.26) to near k = (0.13, 0, 0.45), which is 5.32 eV in InTaO4 and 6.56 in DyTaO4.", "In the form that it relaxes to, DyTaO4 has a gap of 5.69 eV.", "DyTaO4 keeps this space group, but differs much from InTaO4 in its atoms' places or its cell's shape, and the mixing energy and Vegard's law are taken from that form.", "The structure is the supercell's average, in InTaO4's symmetry, and the atoms lie up to 0.20 Å from its sites. A learned potential took the relaxation's first steps, and DFT finished it.", "The formation energy is relative to hcp Dy (taken without spin, though weak 5d moments would lower that metal by about 20 meV per atom in r²SCAN with 4f frozen), tetragonal In, bcc Ta and O₂ molecules."], "on_the_method": {"known_error": "In our tests on 35 oxides of early transition metals to which it gave over 4 eV, HSE06's gap was always wider than the measured one, mostly an edge of absorption, by 1.0 eV on average."}}, "run_times": {"this_property": ["Our DFT code, r²SCAN single point, 3 runs (12 atoms): from 5 s (48 k-points) to 14 s (72 k-points, spin-polarised) on 4 vCPUs (Intel Xeon), summing to 30 s.", "Our DFT code, r²SCAN relaxation (12 atoms, 72 k-points, 6 steps): 8 s on 4 vCPUs (Intel Xeon).", "Our DFT code, r²SCAN single point with band energies (12 atoms, 72 k-points, bands at 149 k-points): 15 s on 16 vCPUs (Intel Xeon).", "Our DFT code, r²SCAN single point with band energies, 2 runs (12 atoms, 72 k-points): 6 s (bands at 20 k-points) and 7 s (bands at 21 k-points) on 4 vCPUs (Intel Xeon).", "Our DFT code, r²SCAN+SOC single point with band energies (12 atoms, 48 k-points, bands at 16 k-points): 6 s on 16 vCPUs (AMD EPYC).", "The learned potential PET-OMat, first guess at the structure, which DFT may not use (12 atoms): 6 s on 4 vCPUs (AMD EPYC).", "Our DFT code, r²SCAN single point, 5 runs (12 atoms): from 7 s (80 k-points) to 21 s (54 k-points, spin-polarised) on 4 vCPUs, summing to 71 s.", "Our DFT code, r²SCAN relaxation, 3 runs (12 atoms): from 17 s (48 k-points, 2 steps) to 31 s (36 k-points, 9 steps) on 4 vCPUs (Intel Xeon), summing to 72 s.", "Our DFT code, r²SCAN relaxation (120 atoms, 2×2×2 k-mesh, 6 steps): 2.1 min on 16 vCPUs (Intel Xeon).", "Our DFT code, r²SCAN single point with band energies, 2 runs: 11 s (12 atoms, 72 k-points, bands at 148 k-points) and 1.9 min (120 atoms, 1 k-point, bands at 10 k-points) on 16 vCPUs (Intel Xeon).", "Our DFT code, r²SCAN single point with band energies, 2 runs (12 atoms, 72 k-points): 15 s (bands at 44 k-points) and 17 s (bands at 39 k-points) on 4 vCPUs (Intel Xeon).", "The learned potential PET-OMat, relaxations of the shaken end members, with the choice of their supercell (120 atoms): 38 s on 4 vCPUs (AMD EPYC).", "Our DFT code, HSE06 single point with band energies, 2 runs (12 atoms, bands at 8 k-points): 20 s (36 k-points) and 20 s (10 k-points) on 16 vCPUs (Intel Xeon).", "Our DFT code, HSE06 single point with band energies, 2 runs (12 atoms, bands at 8 k-points): 56 s (40 k-points) and 2.0 min (10 k-points) on 16 vCPUs (Intel Xeon).", "icet and the learned potential PET-OMat, search for a special quasirandom structure, and its relaxation to start DFT from (120 atoms): 63 s on 4 vCPUs (AMD EPYC).", "Our DFT code, HSE06 single point with unfolded bands (120 atoms, 1 k-point, bands at 8 k-points): 1.9 h on 16 vCPUs (Intel Xeon).", "Together these used 34 vCPU-hours.", "Of these, the runs added for a random alloy's supercell (methods run: r²SCAN, a learned potential, HSE06) used 34 vCPU-hours.", "A calculation may also rest on runs that weren't added for it.", "Its runs, timed or not, include those on its pure end members."]}}